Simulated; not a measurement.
{"formula": "CuAg12In3", "space_group": "P4/mmm", "property": "optical response and colour of a metal", "method": {"name": "r²SCAN", "program": "dft", "known_error": "In our tests on 21 metals, its reflectance near 633 nm missed the measured one by 4 percentage points in the median, but by 19 to 28 in copper, TiN and AuAl₂, and in an earlier test by 38 in VN."}, "notes": ["The spectrum is that of independent particles, without local fields or spin–orbit coupling. The free electrons' damping isn't calculated, but taken as 0.1 eV. The transitions between bands are smeared by 0.1 eV, and their lifetimes, which would smooth peaks and dips, are left out.", "A reflectance is a flat surface's at normal incidence, and the colour is that of its mirror reflection in daylight. They and ε are means over polarisations. The film is free-standing and has that mean ε, and the sunlight is AM1.5G. The sphere is far smaller than the wavelength, and a value for a range is a mean over photon energy.", "r²SCAN puts the filled d bands of Ag too high, so any transitions from them begin too low, in a true metal by some tenths of an eV.", "The lowest plasmon is taken as the first energy at which ε₁ rises through zero with an ε₂ under 2, or under 5 if that zero is sharp."], "structure": {"cell": {"a": 4.17, "c": 16.317}, "sites": [["Cu", "1a", 0, 0, 0], ["Ag", "1c", 0.5, 0.5, 0], ["Ag", "1d", 0.5, 0.5, 0.5], ["Ag", "2h", 0.5, 0.5, 0.2426], ["Ag", "4i", 0, 0.5, 0.1141], ["Ag", "4i", 0, 0.5, 0.3711], ["In", "1b", 0, 0, 0.5], ["In", "2g", 0, 0, 0.2417]], "relaxed_in": "r²SCAN", "starting_structure": "a calculated one from the Alexandria database"}, "values": {"unscreened_plasma_energy_of_free_electrons_eV": 7.71, "least_unscreened_plasma_energy_over_polarisations_eV": 7.28, "polarisation_of_plasmon_and_onset": "none, as they are those of the mean ε", "lowest_plasmon_eV": null, "interband_onset_eV": null, "reflectance_percent": {"450 nm": 65, "550 nm": 83, "633 nm": 88, "650 nm": 88}, "permittivity_at_633_nm": {"ε1": -19, "ε2": 5.9}, "interband_ε2": {"0.5 eV": 75, "0.75 eV": 43, "1 eV": 26, "1.25 eV": 18, "1.5 eV": 8.6, "2 eV": 5.1, "3 eV": 6.1, "5 eV": 3.3}, "plasmonic_quality_−ε1/ε2_at_633_nm": 3.2, "colour_CIELAB": {"L*": 93, "a*": -2, "b*": 13, "C*": 13}, "sunlight_absorbed_by_an_opaque_piece_percent": 15, "daylight_through_a_10_nm_film_percent": 42, "width_of_hyperbolic_range_eV": 0.0, "absorption_of_a_small_sphere_in_water_um2_per_um3": {"400 to 700 nm": 23, "700 to 1350 nm": 1.2}, "mean_interband_ε2_from_800_to_2500_nm": 31}, "ground_state": {"method": "r²SCAN", "program": "dft", "energy_above_hull_meV_per_atom": 35, "magnetic_order": "none"}, "notes_on_the_results": {"notes": ["The free electrons' plasma energy is 7.71 eV (7.9 across c and 7.3 along c). The mean ε₁ first rises through zero at 7.46 eV, but with an ε₂ of 2.2 that is too damped to count as a plasmon. With such a loss a zero counts only if its width is under a fifth of its energy, and this one's width is 7.18 eV. The mean ε has no plasmon up to 22 eV.", "Up to 8 eV, the mean ε₂ of the transitions between bands has a local peak of 6.2 at 3.0 eV. It is already over 1 at 0.3 eV, the lowest energy that is looked at, so no onset is given.", "The absorption of a small sphere of it in water has no strong, clear peak between 0.5 and 5 eV, but rises to 115 μm² per μm³ by 5 eV. The sphere's plasmon needs ε₁ near −3.5 and a small ε₂.", "From 7.43 eV to 7.50 eV, ε₁ is negative for one polarisation and positive for another. But to count as hyperbolic it has to be larger in size than ε₂ in both, and no such range is 0.05 eV wide. Within that stretch it comes nearest at 7.47 eV, where ε is 0.02 + 2.2i across c and −0.03 + 2.1i along c."]}, "run_times": {"this_property": ["r²SCAN single point with independent-particle optics (16 atoms, 256 k-points, 128-point k-mesh for the optics, 232 bands, k·p interpolation between the k-points): 3.8 min on 4 vCPUs (Intel Xeon)."]}}